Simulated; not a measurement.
{"formula": "ScNiPdSn", "space_group": "F-43m", "property": "Mössbauer parameters", "of": {"nucleus": "119Sn"}, "method": {"name": "r²SCAN", "program": "dft", "known_error": "In our tests its isomer shifts missed 27 measured ones by 0.12 mm/s on average, and its splittings were typically a quarter off, and too large for tin(II)."}, "notes": ["The parameters are for atoms at rest. Velocities are for the γ ray of 23.87 keV.", "The isomer shift is against CaSnO₃ or SnO₂, from the density at the nucleus by a straight line that is fitted to the measured shifts of 27 sites. How well it ranks similar crystals hasn't been tested.", "The values leave out spin–orbit coupling."], "values": {"sites": {"Sn": {"isomer_shift_mm_per_s": 1.36, "quadrupole_splitting_mm_per_s": 0}}}, "structure": {"cell": {"a": 6.392}, "sites": [["Sc", "4a", 0, 0, 0], ["Ni", "4c", 0.25, 0.25, 0.25], ["Pd", "4d", 0.75, 0.75, 0.75], ["Sn", "4b", 0.5, 0.5, 0.5]], "relaxed_in": "r²SCAN", "starting_structure": "a calculated one from the Open Quantum Materials Database"}, "ground_state": {"method": "r²SCAN", "program": "dft", "energy_above_hull_meV_per_atom": 35, "magnetic_order": "none"}, "notes_on_the_results": {"notes": ["By Löwdin's projections, Sn's valence shell holds 1.36 s and 3.29 p electrons. These counts move charge from anions to cations, so they compare only between sites with like neighbours, and to about 0.03 electron. In a few test crystals an s electron was worth about +3.6 mm/s of shift, and a p electron −0.4."]}, "run_times": {"this_property": ["r²SCAN single point with electric field gradients, 2 runs (4 atoms): 19 s (18×18×18 k-mesh) and 35 s (25×25×25 k-mesh) on 4 vCPUs (AMD EPYC).", "r²SCAN single point (4 atoms, 15×15×15 k-mesh): 13 s on 4 vCPUs (AMD EPYC).", "Together these used 4.5 vCPU-minutes."]}}